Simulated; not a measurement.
{"formula": "Ba2ZnCl6", "space_group": "P2_1/c", "property": "orbital make-up of the electronic states", "method": {"name": "r²SCAN+rVV10, with Löwdin's projections of the states", "program": "our DFT code", "known_error": "In our tests on 61 crystals, our DFT code and VASP agreed within 0.05 eV on a centre and 1 point on a share nine times in ten, but another choice of orbitals often changes a share by 10 to 60% of itself, and typically moves a centre by 0.1 eV, or by 0.3 for an early metal's d and 0.7 for a metal's p."}, "notes": ["Our DFT code projects the states on free atoms' orbitals, made orthogonal by Löwdin's method, and our own script averages over energy, so counts and shares are approximate.", "A shell's centre is the mean energy of the middle 80% of its filled states, over all its element's atoms, and its marks are the means around their 10% and 90% points. Its count includes its share of the bonds, so a formally empty shell has one too.", "In our tests against measurement (in arXiv:1505.05245 and arXiv:2007.11150), r²SCAN put the d states of Zn and Cd 1.6 to 3.2 eV too high.", "Energies are from the valence-band top, and states are counted down to −17 eV. A shell may have gaps between its marks, so its centre is a mean and needn't be a level. Weight in a distant band can pull a mark far out, and the centre too.", "The shares of the highest filled and the lowest empty state are means over any states that are degenerate with them. Those within 0.3 eV can differ, since a flatter band nearby can outweigh that state.", "The empty d shell of Ba is projected on for the shares, and not for the counts.", "The d shell of Ba is wide enough to take in part of the neighbours' states, so its weight in the filled states can be too high.", "These states are calculated without spin–orbit coupling, which would split Ba 5p.", "The remaining notes are on the crystal's structure and ground state.", "The gap of a halide in r²SCAN+rVV10 is typically 25 to 35% too narrow, by our tests."], "caution": "Some of these results are doubtful; see the notes after them.", "structure": {"cell": {"a": 6.558, "b": 7.78, "c": 11.414, "beta": 123.45}, "sites": [["Ba", "4e", 0.2849, 0.0992, 0.742], ["Zn", "2a", 0, 0, 0], ["Cl", "4e", 0.1663, 0.0147, 0.2466], ["Cl", "4e", 0.2115, 0.71, 0.044], ["Cl", "4e", 0.3546, 0.1656, 0.0402]], "relaxed_in": "r²SCAN+rVV10", "starting_structure": "a calculated one from the Alexandria database"}, "values": {"filled_shells": {"Ba 5p": {"electrons_per_atom": 6.0, "centre_eV": -10.59, "lower_mark_eV": -10.9, "upper_mark_eV": -10.4}, "Zn 3d": {"electrons_per_atom": 10.0, "centre_eV": -4.81, "lower_mark_eV": -5.0, "upper_mark_eV": -4.0}, "Cl 3p": {"electrons_per_atom": 5.7, "centre_eV": -1.34, "lower_mark_eV": -2.9, "upper_mark_eV": -0.3}}, "shares_within_0.3_eV_of_the_valence_band_top_percent": {"Cl 3p": 93, "Zn 3d": 5, "Ba 5d": 1, "the rest": 1}, "shares_within_0.3_eV_of_the_conduction_band_bottom_percent": {"Cl 3p": 17, "Ba 5d": 9, "the rest": 74}, "shares_of_the_highest_filled_state_percent": {"Cl 3p": 91, "Zn 3d": 8, "Ba 5d": 1, "the rest": 1}, "shares_of_the_lowest_empty_state_percent": {"Cl 3p": 14, "Ba 5d": 4, "the rest": 82}}, "ground_state": {"method": "r²SCAN+rVV10", "program": "our DFT code", "energy_above_hull_meV_per_atom": 14, "magnetic_order": "none"}, "notes_on_the_results": {"notes": ["The highest energy at which Ba 5p holds most of the states is −10.25 eV, and the next band begins 5.25 eV above that.", "The rest of the states lies in shells that aren't named, such as most elements' outer s, or in no orbital, as between the atoms. At the conduction-band bottom it is so large that the named shells are a poor description. Most metals' empty p shells aren't projected on, so their neighbours' counts and shares take in part of that weight."]}, "run_times": {"this_property": ["Our DFT code, r²SCAN+rVV10 single point with density of states, 2 runs (18 atoms, 48 k-points, 378-point k-mesh for the density of states): 28 to 81 s each on 16 vCPUs.", "Of these, the runs added for the analysis of the shells (methods run: r²SCAN+rVV10) used 22 vCPU-minutes.", "Of these, the runs added for the analysis of the band edges (methods run: r²SCAN+rVV10) used 7.5 vCPU-minutes.", "A calculation may also rest on runs that weren't added for it."]}}